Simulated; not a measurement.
{"formula": "Ag3CrO4F", "space_group": "P-43m", "property": "second-order optical susceptibility", "method": {"name": "r²SCAN perturbation theory to third order, for the electrons at low frequency with the ions held", "program": "The DFT code, with our own scripts for the figures over directions", "known_error": "In our tests on CdTe, ZnGeP₂, GaAs and ZnO, whose gaps in r²SCAN are under 1.5 eV, the largest entries were 1.2, 1.2, 1.35 and 3.2 times those measured with infrared light (ZnO's by Zu et al., arXiv:2304.14532), and a smaller entry was far rougher."}, "notes": ["The response has local fields but no excitons, and keeps r²SCAN's own gap, which is about 1.5 eV on its k-mesh, though a mesh can miss the band edges.", "d is half of χ⁽²⁾, in Voigt's notation with x, y and z along a, b and c. Symmetry, and Kleinman's at low frequency, gives the entries that aren't listed, and all change sign in the inverted crystal.", "A powder's d is Kurtz and Perry's root mean square over orientations, which ignores phase matching. The largest d is a size, without its sign.", "Miller's ratio is the powder's d over the cube of the mean linear susceptibility.", "A direction in square brackets is a lattice vector's.", "The remaining notes are on the crystal's structure and ground state.", "The gap in r²SCAN is typically 20 to 30% too narrow, by our tests."], "structure": {"cell": {"a": 5.033}, "sites": [["Ag", "3c", 0, 0.5, 0.5], ["Cr", "1a", 0, 0, 0], ["O", "4e", 0.1896, 0.1896, 0.1896], ["F", "1b", 0.5, 0.5, 0.5]], "relaxed_in": "r²SCAN", "starting_structure": "a calculated one, made by putting other elements into a structure from the Materials Project or the Crystallography Open Database and relaxing it with the learned potential PET-OMat"}, "values": {"powder_d_pm_per_V": 11.1, "largest_d_with_pump_and_harmonic_polarised_alike_pm_per_V": 15.1, "light_polarised_for_that_d": "along [111]", "d_pm_per_V": {"d14": 13.1}, "refractive_index": 2.346, "miller_ratio_pm_per_V": 0.121}, "ground_state": {"method": "r²SCAN", "program": "dft", "energy_above_hull_meV_per_atom": 12, "magnetic_order": "none"}, "run_times": {"this_property": ["r²SCAN DFPT Raman tensors and χ⁽²⁾ with their ground state (9 atoms, 5×5×5 k-mesh, further k-points of its own for the field's response): 33 s on 16 vCPUs (AMD EPYC)."]}}